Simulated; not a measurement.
{"formula": "LaMg8Ni4", "space_group": "I4/mmm", "property": "relaxed structure and formation energy", "method": {"name": "r²SCAN", "program": "dft", "known_error": "On alloys and other crystals with few anions or none in our tests, it missed measured formation enthalpies by 0.05 eV per atom and volumes by 1.5% on average. Its competing phases and elements may have used any of our builds. Put on one zero, their energies agreed within 0.13 meV per atom in nine of ten, but about one magnetic run in fifty ended in another state."}, "notes": ["A learned potential took the relaxation's first steps, and DFT finished it. No distortion of lower symmetry was looked for, except any that an order of spins or orbitals brings, so the crystal may be unstable against one.", "The hull is built from a list of measured and predicted phases of these elements, in the same method. Most of those were relaxed by a learned potential and then loosely by DFT, which in a few left the potential's cell as it was.", "In our tests the cohesive energies of 22 transition metals missed by 0.4 eV per atom on average, and a compound carries its elements' errors in proportion.", "The states at the Fermi level are averaged over about 0.1 eV.", "A label such as Mg1 counts that element's sites, in the structure's order.", "The formation energy is relative to double hcp La, hcp Mg and ferromagnetic fcc Ni.", "Our list of phases has no other structure of this formula, so none was compared."], "structure": {"cell": {"a": 9.313, "c": 5.376}, "sites": [["La", "2a", 0, 0, 0], ["Mg", "8i", 0.3392, 0, 0], ["Mg", "8j", 0.2778, 0.5, 0], ["Ni", "8f", 0.25, 0.25, 0.25]], "relaxed_in": "r²SCAN", "before_relaxation": {"source": "a calculated one from the Alexandria database", "space_group": "I4/mmm", "cell": {"a": 9.362, "c": 5.406}, "sites": [["La", "2a", 0, 0, 0], ["Mg", "8i", 0.3394, 0, 0], ["Mg", "8j", 0.2785, 0.5, 0], ["Ni", "8f", 0.25, 0.25, 0.25]]}}, "values": {"formation_energy_eV_per_atom": -0.077, "energy_above_hull_meV_per_atom": 72, "cohesive_energy_eV_per_atom": 2.86, "band_gap_eV": 0.0, "states_at_fermi_level_per_eV_per_atom": 0.63, "unenhanced_sommerfeld_coefficient_mJ_per_K2_per_mol_of_atoms": 1.49, "density_g_per_cm3": 4.05, "volume_Å3_per_atom": 17.93, "magnetic_order": "none", "dimensions_of_bonding": 3, "is_polar": false, "nearest_neighbours_Å": {"Ni–Ni": 2.69, "Mg–Ni": 2.7, "La–Mg": 3.16}, "neighbours": {"La": "12 Mg (4 at 3.16 and 8 at 3.39 Å) and 8 Ni at 3.56 Å", "Mg1": "4 Ni at 2.81 Å, 9 Mg (2 at 2.90, 3 at 2.99 and 4 at 3.42 Å) and 1 La at 3.16 Å", "Mg2": "4 Ni at 2.70 Å, 6 Mg (2 at 2.90, 2 at 2.93 and 2 at 2.99 Å) and 2 La at 3.39 Å [distorted icosahedron]", "Ni": "2 Ni at 2.69 Å, 8 Mg (4 at 2.70 and 4 at 2.81 Å) and 2 La at 3.56 Å [icosahedron]"}, "lowest_mixture_of_other_formulas": [{"formula": "Mg2Ni", "space_group": "P6_222", "share_of_atoms": 0.692, "formation_energy_eV_per_atom": -0.123, "structure_is_from": "the Materials Project"}, {"formula": "LaMg2Ni", "space_group": "Cmcm", "share_of_atoms": 0.308, "formation_energy_eV_per_atom": -0.208, "structure_is_from": "the Materials Project"}], "energy_above_that_mixture_meV_per_atom": 72}, "notes_on_the_results": {"notes": ["No lower state came from starting with parallel spins."]}, "run_times": {"relaxation_and_ground_state": ["The learned potential PET-OMat, first guess at the structure, which DFT may not use (13 atoms): 11 s on 4 vCPUs (AMD EPYC).", "r²SCAN single point, 5 runs (13 atoms): from 13 s (160 k-points, light settings) to 42 s (160 k-points, spin-polarised, light settings) on 4 vCPUs (Intel Xeon), summing to 2.1 min.", "r²SCAN relaxation (13 atoms, 160 k-points, 5 steps): 10 s on 16 vCPUs (Intel Xeon).", "r²SCAN single point with band energies (13 atoms, 180 k-points, bands at 94 k-points): 13 s on 16 vCPUs (Intel Xeon).", "Together these used 15 vCPU-minutes."]}}